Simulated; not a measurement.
{"formula": "Lu2WO6", "space_group": "P2/c", "property": "surface energy and band edges", "of": {"face": "(0 0 1)", "termination": "half a plane of Lu, with 2 O at 0.25 Å beneath it as cut"}, "method": {"name": "r²SCAN on a slab, with HSE06 for the band edges that are marked so", "program": "dft", "known_error": "In our tests on ten faces, ionisation energies were on average 0.4 eV off in HSE06 and 0.8 in r²SCAN, and up to 1.1 and 1.7 too low (MgO), and seven faces' affinities 0.3 and 0.4 eV off on average, and up to 0.9 and 1.2; the surface energy is untested."}, "notes": ["The band edges are the crystal's own, and leave out the face's states in the gap.", "The cut leaves half of one plane on each side, and a face that ends in a whole plane can have very different values.", "The cut breaks 25.2 Lu–O (2.22 to 2.49 Å) and 5.0 W–O (2.06 Å) bonds per nm², for the two new faces together.", "The slab is bare and stoichiometric. A learned potential (PET-OMat) chose its cut and starting positions, from which r²SCAN relaxed it, with its middle held. A reconstruction may have been missed.", "The remaining notes are on the crystal's structure and ground state.", "In a wide-gap oxide of Ti, V, Nb, Ta, Mo or W, the gap in r²SCAN is typically 0 to 15% below the measured edge of absorption, by our tests.", "With spin–orbit coupling a gap in r²SCAN is usually too narrow, so it needn't be nearer the real one than the gap without."], "caution": "Some of these results are doubtful; see the notes after them.", "values": {"surface_energy_J_per_m2": 1.3, "ionisation_energy_eV": 6.47, "electron_affinity_eV": 2.94, "ionisation_energy_hse06_eV": 7.32, "electron_affinity_hse06_eV": 2.58, "gap_at_face_eV": 3.13, "filled_surface_states_above_valence_top_eV": 0.4, "tensile_surface_stress_averaged_over_directions_N_per_m": 1.3, "outer_atoms_move_out_from_slab_middle_A": {"Lu": -0.23}}, "structure": {"cell": {"a": 7.536, "b": 5.258, "c": 11.195, "beta": 104.74}, "sites": [["Lu", "2e", 0, 0.1833, 0.25], ["Lu", "2f", 0.5, 0.2395, 0.25], ["Lu", "4g", 0.2963, 0.3167, 0.9213], ["W", "4g", 0.2213, 0.2438, 0.6132], ["O", "4g", 0.012, 0.142, 0.8863], ["O", "4g", 0.1326, 0.3466, 0.4499], ["O", "4g", 0.2105, 0.4827, 0.2291], ["O", "4g", 0.2894, 0.036, 0.7744], ["O", "4g", 0.3476, 0.0332, 0.0696], ["O", "4g", 0.4396, 0.4588, 0.604]], "relaxed_in": "r²SCAN", "starting_structure": "a measured one from the Crystallography Open Database", "slab": {"atoms": 144, "thickness_A": 21.7, "surface_cell": {"a": 7.54, "b": 10.52, "gamma": 90.0}}}, "ground_state": {"method": "r²SCAN", "program": "dft", "energy_above_hull_meV_per_atom": 0, "magnetic_order": "none"}, "notes_on_the_results": {"notes": ["Relaxing forms new Lu–O bonds of 2.15 Å in place of severed ones.", "It moves O atoms by up to 2.6 Å, so the values are of a face that has rearranged, and may no longer end as it was cut.", "The surface stress isn't converged with thickness: a thinner slab gives 0.8 N/m.", "The values leave out spin–orbit coupling, which takes the crystal's gap from 3.54 to 3.38 eV, and can move both band edges.", "The remaining notes are on the crystal's structure and ground state.", "Learned potentials relaxed some other structures of this formula and put them higher, and DFT didn't calculate them, so one may still be lower.", "The ground state's band edges weren't searched for again with spin–orbit coupling, so its gap with that may be too wide."]}, "run_times": {"this_property": ["The learned potential PET-OMat, first guess at the structure, which DFT may not use (36 atoms): 8 s on 4 vCPUs (AMD EPYC).", "The learned potential PET-OMat, screening and relaxations of candidate slabs, 4 runs: from 2.2 min (at most 128 atoms, 1 face) to 14 min (at most 128 atoms, 14 faces) on 16 vCPUs, summing to 26 min.", "r²SCAN relaxation in a fixed cell, 6 runs (cell with vacuum): from 75 s (72 atoms, 6 k-points, 8 steps) to 4.1 min (144 atoms, 6 k-points, 8 steps) on 16 vCPUs (AMD EPYC), summing to 16 min.", "r²SCAN single point, 10 runs: from 19 s (72 atoms, 18 k-points) to 3.7 min (216 atoms, 6 k-points, cell with vacuum) on 16 vCPUs, summing to 14 min.", "r²SCAN single point, 2 runs (36 atoms): 37 s (32 k-points) and 38 s (54 k-points) on 4 vCPUs.", "r²SCAN single point with band energies, 3 runs (cell with vacuum): from 2.4 min (108 atoms, 8 k-points, bands at 22 k-points) to 9.7 min (216 atoms, 6 k-points, bands at 11 k-points) on 16 vCPUs (AMD EPYC), summing to 18 min.", "r²SCAN single point with band energies, 2 runs (36 atoms, bands at 1 k-point): 22 s (12 k-points) and 25 s (18 k-points) on 4 vCPUs (AMD EPYC).", "HSE06 single point with band energies (36 atoms, 12 k-points, bands at 3 k-points): 68 s on 16 vCPUs (Intel Xeon Platinum 8488C).", "HSE06 single point, 3 runs (cell with vacuum): from 42 min (72 atoms, 6 k-points) to 3.6 h (144 atoms, 2 k-points) on 32 vCPUs (AMD EPYC), summing to 5.1 h.", "Together these used 183 vCPU-hours.", "These runs were for 3 cuts of its faces together."]}}